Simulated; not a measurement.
{"formula": "ZrSn(BO3)2", "space_group": "R-3", "property": "orbital make-up of the electronic states", "method": {"name": "r²SCAN, with Löwdin's projections of the states", "program": "our DFT code", "known_error": "In our tests on 61 crystals, our DFT code and VASP agreed within 0.05 eV on a centre and 1 point on a share nine times in ten, but another choice of orbitals often changes a share by 10 to 60% of itself, and typically moves a centre by 0.1 eV, or by 0.3 for an early metal's d and 0.7 for a metal's p."}, "notes": ["Our DFT code projects the states on free atoms' orbitals, made orthogonal by Löwdin's method, and our own script averages over energy, so counts and shares are approximate.", "A shell's centre is the mean energy of the middle 80% of its filled states, over all its element's atoms, and its marks are the means around their 10% and 90% points. Its count includes its share of the bonds, so a formally empty shell has one too.", "What a shell has below the lowest energy that is counted, as in the 2s bands of N, O and F, is left out, so its count can be short.", "Energies are from the valence-band top, and states are counted down to −12 eV, or −17 for Sn 5s. A shell may have gaps between its marks, so its centre is a mean and needn't be a level. Weight in a distant band can pull a mark far out, and the centre too.", "The shares of the highest filled and the lowest empty state are means over any states that are degenerate with them. Those within 0.3 eV can differ, since a flatter band nearby can outweigh that state.", "The rest of the states lies in shells that aren't named, such as most elements' outer s, or in no orbital, as between the atoms. Most metals' empty p shells aren't projected on, so their neighbours' counts and shares take in part of that weight.", "These states are calculated without spin–orbit coupling, which would split Sn 5p.", "The remaining notes are on the crystal's structure and ground state.", "The gap in r²SCAN is typically 20 to 30% too narrow, by our tests."], "values": {"filled_shells": {"Zr 4d": {"electrons_per_atom": 1.7, "centre_eV": -4.7, "lower_mark_eV": -7.3, "upper_mark_eV": -2.0}, "Sn 5s": {"electrons_per_atom": 1.9, "centre_eV": -3.7, "lower_mark_eV": -7.3, "upper_mark_eV": -0.2}, "Sn 5p": {"electrons_per_atom": 0.8, "centre_eV": -4.06, "lower_mark_eV": -6.3, "upper_mark_eV": -2.2}, "B 2p": {"electrons_per_atom": 1.0, "centre_eV": -5.5, "lower_mark_eV": -6.7, "upper_mark_eV": -3.7}, "O 2p": {"electrons_per_atom": 4.9, "centre_eV": -3.84, "lower_mark_eV": -6.8, "upper_mark_eV": -1.7}}, "shares_within_0.3_eV_of_the_valence_band_top_percent": {"O 2p": 59, "Sn 5s": 33, "Zr 4d": 2, "B 2p": 1, "the rest": 5}, "shares_within_0.3_eV_of_the_conduction_band_bottom_percent": {"Zr 4d": 62, "Sn 5p": 24, "O 2p": 6, "B 2p": 4, "the rest": 3}, "shares_of_the_highest_filled_state_percent": {"O 2p": 61, "Sn 5s": 34, "B 2p": 1, "the rest": 3}, "shares_of_the_lowest_empty_state_percent": {"Zr 4d": 51, "Sn 5p": 39, "O 2p": 4, "B 2p": 2, "the rest": 4}}, "structure": {"cell": {"a": 5.043, "c": 16.548}, "sites": [["Zr", "3a", 0, 0, 0], ["Sn", "3b", 0, 0, 0.5], ["B", "6c", 0, 0, 0.2592], ["O", "18f", 0.0382, 0.424, 0.4082]], "relaxed_in": "r²SCAN", "starting_structure": "a calculated one, made by putting other elements into a structure from the Materials Project or the Crystallography Open Database and relaxing it with the learned potential PET-OMat"}, "ground_state": {"method": "r²SCAN", "program": "our DFT code", "energy_above_hull_meV_per_atom": 81, "magnetic_order": "none"}, "run_times": {"this_property": ["Our DFT code, r²SCAN single point with density of states (10 atoms, 6×6×6 k-mesh, 13×13×13 k-mesh for the density of states): 13 s on 16 vCPUs (AMD EPYC)."]}}